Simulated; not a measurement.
{"formula": "LiYbW2O8", "space_group": "P2/c", "property": "electric field gradients and quadrupole couplings", "method": {"name": "r²SCAN", "program": "dft", "known_error": "In our tests on 74 crystals, none a known magnet or with a U, 83 quadrupole couplings lay typically 10% from the measured ones, but small ones can be far off, and in four salts with nearly degenerate d orbitals Fe's Mössbauer splittings were mostly 1.6 to 3 times too large."}, "notes": ["The gradients are for atoms at rest. Vzz is the tensor's principal value of largest size. A coupling is the size of eQVzz/h, for the isotope's tabulated quadrupole moment Q (Stone, IAEA, INDC(NDS)-0833, 2021). A site's number counts its element's sites in the structure's order.", "Spin–orbit coupling is left out, which can move the gradients at and beside Yb and W. In our tests it moved some heavy elements' by next to nothing, and Bi's in Bi₂Se₃ by over half.", "We haven't compared a gradient at W with measurement, so the known error doesn't cover it.", "The remaining notes are on the crystal's structure and ground state.", "r²SCAN binds trivalent Yb too weakly, by about 0.6 eV for each Yb atom beyond its usual error, and divalent YbCl₂ by 0.4, in our tests against measurement. It also puts Yb's filled 4f levels too high, which narrows the gap of a compound of divalent Yb or closes it.", "Beside the open 4f shell of trivalent Ce, Eu or Yb, the gap in r²SCAN usually opens at the 4f levels, and was 4 to 8 times too narrow in our tests on five oxides.", "With spin–orbit coupling a gap in r²SCAN is usually too narrow, so it needn't be nearer the real one than the gap without.", "r²SCAN can choose the wrong magnetic order, or give one to a crystal that really has none."], "caution": "Some of these results are doubtful; see the notes after them.", "structure": {"cell": {"a": 4.964, "b": 5.864, "c": 10.839, "beta": 114.73}, "sites": [["Li", "2e", 0, 0.2306, 0.25], ["Yb", "2f", 0.5, 0.8161, 0.25], ["W", "4g", 0.2654, 0.32, 0.0159], ["O", "4g", 0.1552, 0.3936, 0.5976], ["O", "4g", 0.2267, 0.1262, 0.1336], ["O", "4g", 0.2821, 0.1356, 0.8876], ["O", "4g", 0.3466, 0.4071, 0.3881]], "relaxed_in": "r²SCAN", "starting_structure": "a calculated one from the Materials Project"}, "values": {"sites": {"Li": {"Vzz_1e21_V_per_m2": 0.095, "asymmetry": 0.79, "Vzz_axis": "along b", "isotope": "7Li", "quadrupole_coupling_size_MHz": 0.092, "highest_NQR_line_MHz": 0.051}, "Yb": {"Vzz_1e21_V_per_m2": null}, "W": {"Vzz_1e21_V_per_m2": 24.4, "asymmetry": 0.89}, "O1": {"Vzz_1e21_V_per_m2": -3.22, "asymmetry": 0.88, "isotope": "17O", "quadrupole_coupling_size_MHz": 2.0, "highest_NQR_line_MHz": 0.538}, "O2": {"Vzz_1e21_V_per_m2": -1.39, "asymmetry": 0.88, "isotope": "17O", "quadrupole_coupling_size_MHz": 0.858, "highest_NQR_line_MHz": 0.232}, "O3": {"Vzz_1e21_V_per_m2": -1.55, "asymmetry": 0.8, "isotope": "17O", "quadrupole_coupling_size_MHz": 0.958, "highest_NQR_line_MHz": 0.262}, "O4": {"Vzz_1e21_V_per_m2": -2.05, "asymmetry": 0.94, "isotope": "17O", "quadrupole_coupling_size_MHz": 1.27, "highest_NQR_line_MHz": 0.338}}}, "ground_state": {"method": "r²SCAN", "program": "dft", "energy_above_hull_meV_per_atom": 0, "magnetic_order": "antiferromagnetic", "kind_of_order_is_decided_in_this_method": false}, "notes_on_the_results": {"notes": ["In 10²¹ V/m², Vzz comes out as +10.3 (asymmetry 0.84) at Yb. That isn't given as a value, since the f shell may be partly filled, and this calculation can't be relied on for which of its orbitals are filled.", "The gradients are those of the magnetic state, whose order, uneven filling of the orbitals or slight distortion can give a site a gradient or an asymmetry that the structure's symmetry forbids. Where it makes a site's atoms differ, the largest is given. Vzz runs from +23.0 to +24.4 at W, from −3.22 to −3.08 at O1, from −1.39 to −1.24 at O2, from −1.55 to −1.46 at O3 and from −2.05 to +1.93 at O4. An NQR line leaves out the hyperfine field of that order, which would split it.", "Where the asymmetry is near 1, Vzz's sign and axis say little.", "The remaining notes are on the crystal's structure and ground state.", "The crystal's relaxation moved far from the starting structure.", "The magnetic order is undecided, since the lowest states are too close to rank with confidence.", "A distortion to a lower symmetry strains the crystal by up to 0.6% and shifts atoms by up to 0.03 Å, which is averaged out in the structure that is given."]}, "run_times": {"this_property": ["r²SCAN single point with electric field gradients (48 atoms, 84 k-points, spin-polarised): 14 min on 16 vCPUs (AMD EPYC)."]}}